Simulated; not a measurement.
{"formula": "SrTeO3·H2O", "space_group": "P2_1/c", "property": "Raman spectrum", "method": {"name": "harmonic modes at Γ, from force constants by displacements in r²SCAN+rVV10, and Born charges and Raman tensors by perturbation theory in r²SCAN, with Placzek's formula for a powder's areas at 532 nm and 300 K, off resonance", "program": "The DFT code, with our own scripts for the modes, their symmetries and their areas", "known_error": "In our tests on 40 insulators, half of 110 measured Raman lines were met within 1.4%, and nine in ten within 7%; the line of largest area was the one that is measured strongest in 8 of 10 crystals (whose spectra we took from memory), and no efficiency was set against a measured one."}, "notes": ["Strongest means of largest area. Widths aren't calculated, and a narrow line may stand taller.", "Only a few kinds of bond are examined in naming a mode's motion, so it may also stretch others.", "The values leave out spin–orbit coupling.", "The remaining notes are on the crystal's structure and ground state.", "The gap in r²SCAN+rVV10 is typically 20 to 30% too narrow, by our tests."], "caution": "Some of these results are doubtful; see the notes after them.", "structure": {"cell": {"a": 7.647, "b": 7.13, "c": 8.286, "beta": 107.27}, "sites": [["Sr", "4e", 0.1028, 0.143, 0.3361], ["H", "4e", 0.3039, 0.053, 0.709], ["H", "4e", 0.4913, 0.0817, 0.6688], ["Te", "4e", 0.2909, 0.6801, 0.5076], ["O", "4e", 0.0669, 0.6924, 0.9493], ["O", "4e", 0.2002, 0.0187, 0.8571], ["O", "4e", 0.2801, 0.5806, 0.7135], ["O", "4e", 0.357, 0.0832, 0.616]], "relaxed_in": "r²SCAN+rVV10", "starting_structure": "a calculated one from the Materials Project"}, "values": {"lines_allowed_by_symmetry": 48, "strongest_line_cm-1": 740, "strongest_line_percent_of_area": 15, "strongest_line_efficiency_1e-9_per_cm_per_sr": 140, "total_efficiency_1e-9_per_cm_per_sr": 930, "lines": [{"frequency_cm-1": 44, "symmetry": "Bg", "area_percent_of_strongest": null, "kinetic_energy_and_motion": "Te 44%, Sr 30%, O 25%; shifts TeO₃ groups"}, {"frequency_cm-1": 63, "symmetry": "Ag", "area_percent_of_strongest": 30, "kinetic_energy_and_motion": "Te 46%, O 36%, Sr 17%; shifts TeO₃ groups"}, {"frequency_cm-1": 69, "symmetry": "Bg", "area_percent_of_strongest": "<1", "kinetic_energy_and_motion": "Te 50%, O 31%, Sr 19%; shifts TeO₃ groups"}, {"frequency_cm-1": 88, "symmetry": "Ag", "area_percent_of_strongest": "<1", "kinetic_energy_and_motion": "Te 41%, Sr 32%, O 27%; shifts TeO₃ groups"}, {"frequency_cm-1": 92, "symmetry": "Bg", "area_percent_of_strongest": "<1", "kinetic_energy_and_motion": "Te 55%, Sr 23%, O 21%; shifts TeO₃ groups"}, {"frequency_cm-1": 95, "symmetry": "Ag", "area_percent_of_strongest": 15, "kinetic_energy_and_motion": "Sr 61%, O 24%"}, {"frequency_cm-1": 103, "symmetry": "Bg", "area_percent_of_strongest": 30, "kinetic_energy_and_motion": "O 80%; shifts H₂O groups"}, {"frequency_cm-1": 105, "symmetry": "Ag", "area_percent_of_strongest": 7, "kinetic_energy_and_motion": "Te 49%, O 29%, Sr 22%; shifts TeO₃ groups"}, {"frequency_cm-1": 110, "symmetry": "Ag", "area_percent_of_strongest": 44, "kinetic_energy_and_motion": "O 56%, Te 34%"}, {"frequency_cm-1": 126, "symmetry": "Ag", "area_percent_of_strongest": 14, "kinetic_energy_and_motion": "Sr 47%, O 35%, Te 17%"}, {"frequency_cm-1": 128, "symmetry": "Bg", "area_percent_of_strongest": 2, "kinetic_energy_and_motion": "O 48%, Sr 39%"}, {"frequency_cm-1": 137, "symmetry": "Ag", "area_percent_of_strongest": 11, "kinetic_energy_and_motion": "Sr 53%, Te 29%, O 17%"}, {"frequency_cm-1": 152, "symmetry": "Bg", "area_percent_of_strongest": 13, "kinetic_energy_and_motion": "O 82%; turns TeO₃ groups"}, {"frequency_cm-1": 166, "symmetry": "Bg", "area_percent_of_strongest": 2, "kinetic_energy_and_motion": "Sr 66%, Te 17%, O 17%"}, {"frequency_cm-1": 173, "symmetry": "Ag", "area_percent_of_strongest": 2, "kinetic_energy_and_motion": "O 68%, Sr 21%"}, {"frequency_cm-1": 184, "symmetry": "Bg", "area_percent_of_strongest": 2, "kinetic_energy_and_motion": "Sr 71%, Te 19%"}, {"frequency_cm-1": 195, "symmetry": "Bg", "area_percent_of_strongest": "<1", "kinetic_energy_and_motion": "O 46%, Sr 29%, Te 24%"}, {"frequency_cm-1": 195, "symmetry": "Ag", "area_percent_of_strongest": 10, "kinetic_energy_and_motion": "O 69%, Sr 18%"}, {"frequency_cm-1": 211, "symmetry": "Bg", "area_percent_of_strongest": 9, "kinetic_energy_and_motion": "O 88%; turns TeO₃ groups"}, {"frequency_cm-1": 217, "symmetry": "Ag", "area_percent_of_strongest": 5, "kinetic_energy_and_motion": "O 87%; turns TeO₃ groups"}, {"frequency_cm-1": 249, "symmetry": "Ag", "area_percent_of_strongest": 15, "kinetic_energy_and_motion": "O 88%"}, {"frequency_cm-1": 255, "symmetry": "Bg", "area_percent_of_strongest": 6, "kinetic_energy_and_motion": "O 91%"}, {"frequency_cm-1": 287, "symmetry": "Bg", "area_percent_of_strongest": 3, "kinetic_energy_and_motion": "O 89%; shifts H₂O groups"}, {"frequency_cm-1": 294, "symmetry": "Ag", "area_percent_of_strongest": 13, "kinetic_energy_and_motion": "O 91%"}, {"frequency_cm-1": 320, "symmetry": "Ag", "area_percent_of_strongest": 14, "kinetic_energy_and_motion": "O 93%"}, {"frequency_cm-1": 328, "symmetry": "Bg", "area_percent_of_strongest": 2, "kinetic_energy_and_motion": "O 93%; bends TeO₃ groups"}, {"frequency_cm-1": 364, "symmetry": "Ag", "area_percent_of_strongest": 22, "kinetic_energy_and_motion": "O 95%; bends TeO₃ groups"}, {"frequency_cm-1": 390, "symmetry": "Bg", "area_percent_of_strongest": "<1", "kinetic_energy_and_motion": "O 93%; bends TeO₃ groups"}, {"frequency_cm-1": 414, "symmetry": "Bg", "area_percent_of_strongest": 4, "kinetic_energy_and_motion": "O 91%; bends TeO₃ groups"}, {"frequency_cm-1": 422, "symmetry": "Ag", "area_percent_of_strongest": 3, "kinetic_energy_and_motion": "O 90%; bends TeO₃ groups"}, {"frequency_cm-1": 671, "symmetry": "Ag", "area_percent_of_strongest": 13, "kinetic_energy_and_motion": "O 87%; stretches Te–O antisymmetrically"}, {"frequency_cm-1": 679, "symmetry": "Ag", "area_percent_of_strongest": 59, "kinetic_energy_and_motion": "O 88%; stretches Te–O antisymmetrically"}, {"frequency_cm-1": 689, "symmetry": "Bg", "area_percent_of_strongest": 16, "kinetic_energy_and_motion": "O 85%; stretches Te–O antisymmetrically"}, {"frequency_cm-1": 711, "symmetry": "Bg", "area_percent_of_strongest": 10, "kinetic_energy_and_motion": "O 84%; stretches Te–O antisymmetrically"}, {"frequency_cm-1": 740, "symmetry": "Ag", "area_percent_of_strongest": 100, "kinetic_energy_and_motion": "O 57%, H 39%; stretches Te–O symmetrically"}, {"frequency_cm-1": 757, "symmetry": "Bg", "area_percent_of_strongest": "<1", "kinetic_energy_and_motion": "O 83%; stretches Te–O symmetrically"}, {"frequency_cm-1": 779, "symmetry": "Bg", "area_percent_of_strongest": 5, "kinetic_energy_and_motion": "H 86%; turns H₂O groups"}, {"frequency_cm-1": 782, "symmetry": "Ag", "area_percent_of_strongest": 70, "kinetic_energy_and_motion": "H 61%, O 36%; turns H₂O groups"}, {"frequency_cm-1": 844, "symmetry": "Ag", "area_percent_of_strongest": "<1", "kinetic_energy_and_motion": "H 95%; turns H₂O groups"}, {"frequency_cm-1": 858, "symmetry": "Bg", "area_percent_of_strongest": 4, "kinetic_energy_and_motion": "H 91%; turns H₂O groups"}, {"frequency_cm-1": 909, "symmetry": "Ag", "area_percent_of_strongest": 3, "kinetic_energy_and_motion": "H 95%; turns H₂O groups"}, {"frequency_cm-1": 915, "symmetry": "Bg", "area_percent_of_strongest": 2, "kinetic_energy_and_motion": "H 96%; turns H₂O groups"}, {"frequency_cm-1": 1684, "symmetry": "Ag", "area_percent_of_strongest": 2, "kinetic_energy_and_motion": "H 94%; bends H₂O groups"}, {"frequency_cm-1": 1691, "symmetry": "Bg", "area_percent_of_strongest": "<1", "kinetic_energy_and_motion": "H 94%; bends H₂O groups"}, {"frequency_cm-1": 3101, "symmetry": "Ag", "area_percent_of_strongest": 43, "kinetic_energy_and_motion": "H 93%; stretches O–H"}, {"frequency_cm-1": 3116, "symmetry": "Bg", "area_percent_of_strongest": 2, "kinetic_energy_and_motion": "H 93%; stretches O–H"}, {"frequency_cm-1": 3226, "symmetry": "Ag", "area_percent_of_strongest": 46, "kinetic_energy_and_motion": "H 94%; stretches O–H"}, {"frequency_cm-1": 3237, "symmetry": "Bg", "area_percent_of_strongest": 3, "kinetic_energy_and_motion": "H 95%; stretches O–H"}], "optical_modes_by_where_symmetry_allows_them": {"Raman": "24Ag + 24Bg", "infrared": "23Au + 22Bu"}, "mean_electronic_permittivity": 3.1}, "ground_state": {"method": "r²SCAN+rVV10", "program": "dft", "energy_above_hull_meV_per_atom": 0, "magnetic_order": "none"}, "notes_on_the_results": {"notes": ["Its lines under 50 cm⁻¹ aren't counted among the strongest, in the shares or in the efficiencies. They lie close to the laser's own line, and their areas go nearly as the inverse square of an unsure frequency. As calculated, and in percent of the strongest line above 50 cm⁻¹, the area is 9 at 44 cm⁻¹.", "The line at 782 cm⁻¹ is 70% as strong as the strongest, so the calculation's error could make them change places.", "In the vibration at 740 cm⁻¹, with the largest move of an atom taken as 0.1 Å, the first-order changes of length include +0.01 to +0.03 Å for Te–O (1.87 to 1.88 Å long) and −0.02 to 0.00 Å for Sr–O (2.50 to 2.66 Å long, and changing most at 2.52).", "For the three strongest lines above 50 cm⁻¹, the sites with at least 15% of the kinetic energy are: O1 (30%), H2 (26%) and O2 (18%) in the Ag line at 740 cm⁻¹; H2 (40%), H1 (21%) and O1 (20%) in the Ag line at 782 cm⁻¹; O3 (59%) and O1 (26%) in the Ag line at 679 cm⁻¹. An element's sites are numbered in the structure's order.", "A separate calculation of its harmonic spectrum, by frozen waves, found no imaginary mode at its own wavevectors."]}, "run_times": {"this_property": ["r²SCAN+rVV10 finite-difference Γ-point phonons with their ground state (32 atoms, 24 k-points): 6.2 min on 16 vCPUs (Intel Xeon).", "r²SCAN DFPT permittivity and Born charges with their ground state (32 atoms, 24 k-points, further k-points of its own for the field's response): 25 s on 16 vCPUs (AMD EPYC).", "r²SCAN DFPT Raman tensors and χ⁽²⁾ with their ground state (32 atoms, 12 k-points, 3×3×3 k-mesh for the density and further k-points of its own for the field's response): 1.9 min on 16 vCPUs (Intel Xeon).", "Together these used 2.3 vCPU-hours."]}}